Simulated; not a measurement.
{"formula": "CaY4S6", "space_group": "Cmcm", "property": "plasma frequency and Fermi velocity", "method": {"name": "r²SCAN", "program": "The DFT code and BoltzTraP2 26.3.1", "known_error": "In our tests on 28 metals, its plasma frequencies missed the measured ones by 13% in the median and were mostly too high, most of all in the magnets Fe and FeSn, at 1.7 and 2.6 times the measured."}, "notes": ["BoltzTraP2 interpolated the bands from 1460 irreducible k-points. The sums over the Fermi surface are at 300 K, without spin–orbit coupling. The plasma frequency is Drude's, unscreened. All electrons are taken to have one mean free path λ, which isn't calculated. Correlations that make electrons heavier are left out."], "structure": {"cell": {"a": 3.888, "b": 12.903, "c": 19.998}, "sites": [["Ca", "4c", 0, 0.1565, 0.25], ["Y", "8f", 0, 0.0939, 0.6313], ["Y", "8f", 0, 0.363, 0.5414], ["S", "4a", 0, 0, 0], ["S", "4c", 0, 0.8112, 0.25], ["S", "8f", 0, 0.2717, 0.0855], ["S", "8f", 0, 0.4546, 0.6639]], "relaxed_in": "r²SCAN", "starting_structure": "a calculated one from the Alexandria database"}, "values": {"plasma_frequency_eV": 2.86, "rms_fermi_velocity_1e5_m_per_s": 4.95, "resistivity_times_mean_free_path_1e-16_ohm_m2": 32.0, "lowest_plasma_frequency_eV": 0.63, "highest_plasma_frequency_eV": 3.64, "resistivity_times_mean_free_path_along_best_axis_1e-16_ohm_m2": 20.8, "resistivity_times_mean_free_path_along_worst_axis_1e-16_ohm_m2": 385}, "ground_state": {"method": "r²SCAN", "program": "dft", "energy_above_hull_meV_per_atom": 32, "magnetic_order": "none"}, "notes_on_the_results": {"notes": ["The plasma frequency is 3.64 eV along a, 3.31 along b and 0.63 along c, with a root mean square of 2.86. On their own k-mesh, these sums have 0.29 states per eV and atom at the Fermi level.", "The resistivity times λ is 20.8 × 10⁻¹⁶ Ω m² along a, 23.2 along b and 385 along c, with a harmonic mean of 32.0."]}, "run_times": {"this_property": ["r²SCAN single point with band energies, 10 runs (22 atoms, 90 k-points): from 16 s (bands at 44 k-points) to 66 s (bands at 603 k-points) on 16 vCPUs (AMD EPYC), summing to 7.0 min.", "BoltzTraP2, band interpolation and Boltzmann transport, 5 runs (22 atoms, 6 bands): from 3 s (44 irreducible k-points) to 11 s (1,460 irreducible k-points) on 4 vCPUs (Intel Xeon), summing to 25 s.", "Together these used 1.9 vCPU-hours."]}}